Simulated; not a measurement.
{"formula": "Ba2MoO5", "space_group": "I4mm", "property": "effective masses", "method": {"name": "r²SCAN without spin–orbit coupling or phonons, as the bare bands' conductivity masses, averaged over each edge's carriers at 300 K", "program": "The DFT code and BoltzTraP2 26.3.1"}, "notes": ["A carrier's mass is the harmonic mean over directions.", "The distance to the next band is the least at one k-point, among the states within 0.1 eV of the edge.", "Coordinates of k are in the reciprocal axes of the conventional cell.", "The remaining notes are on the crystal's structure and ground state.", "In a wide-gap oxide of Ti, V, Nb, Ta, Mo or W, the gap in r²SCAN is typically 0 to 15% below the measured edge of absorption, by our tests."], "caution": "Some of these results are doubtful; see the notes after them.", "structure": {"cell": {"a": 6.161, "c": 7.734}, "sites": [["Ba", "4b", 0, 0.5, 0], ["Mo", "2a", 0, 0, 0.254], ["O", "2a", 0, 0, 0.4802], ["O", "8c", 0.2087, 0.2087, 0.1916]], "relaxed_in": "r²SCAN", "starting_structure": "a calculated one from the Alexandria database"}, "values": {"electron_mass_mₑ": 3.4, "electron_masses_by_direction_mₑ": {"in the ab plane": 4.3, "along c": 2.4}, "electron_density_of_states_mass_mₑ": 3.1, "effective_density_of_conduction_states_at_300_K_per_cm3": 1.4e+20, "conduction_bottom_at": "zone-boundary point k = (0, 0, 1)", "distance_to_the_next_conduction_band_eV": 0.84, "hole_mass_mₑ": 12, "hole_masses_by_direction_mₑ": {"in the ab plane": 9.3, "along c": 36}, "hole_density_of_states_mass_mₑ": 18, "effective_density_of_valence_states_at_300_K_per_cm3": 1.9e+21, "valence_top_at": "Γ", "distance_to_the_next_valence_band_eV": 0.29}, "ground_state": {"method": "r²SCAN", "program": "dft", "energy_above_hull_meV_per_atom": 96, "magnetic_order": "none"}, "notes_on_the_results": {"notes": ["The remaining notes are on the crystal's structure and ground state.", "The crystal lies 96 meV per atom above another structure of this formula, one built by analogy with a form of Ba₂IrO₅, in space group Pna2_1."], "on_the_method": {"known_error": "We have no test on bands as narrow as its electrons' and holes', whose masses depend strongly on the functional, and whose real carriers often hop as small polarons."}}, "run_times": {"this_property": ["r²SCAN single point with band energies, 3 runs (8 atoms, 75 k-points): from 8 s (bands at 3 k-points) to 24 s (bands at 173 k-points) on 4 vCPUs (AMD EPYC), summing to 42 s.", "r²SCAN single point with band energies, 2 runs (8 atoms, 75 k-points, bands at 320 k-points): 12 to 13 s each on 16 vCPUs (AMD EPYC).", "BoltzTraP2, band interpolation and Boltzmann transport (8 atoms, 4 bands, 176 irreducible k-points): 8 s on 4 vCPUs (Intel Xeon).", "Together these used 10 vCPU-minutes."]}}